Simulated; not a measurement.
{"formula": "Cr2ZnN", "space_group": "R3m", "property": "altermagnetism and spin splitting", "method": {"name": "r²SCAN", "program": "dft", "known_error": "Its classing of a given order agreed with a second analysis for all 137 antiferromagnets in our tests, so it is as sure as the calculated order and structure."}, "notes": ["The remaining notes are on the crystal's structure and ground state.", "A non-collinear magnetic order, of which none was calculated, may be lower.", "r²SCAN can give a metal moments that are too large, or that the real one lacks, and can choose the wrong order.", "r²SCAN puts the magnetic metals Cr, Fe and Co too low in energy beside many of their compounds, so this crystal's energy above the hull may be too high."], "caution": "The crystal's structure or ground state is in some doubt; see the notes after the results.", "values": {"is_altermagnet": false, "largest_spin_moment_within_a_sphere_μB": 2.17}, "structure": {"cell": {"a": 2.799, "c": 20.33}, "sites": [["Cr", "3a", 0, 0, 0], ["Cr", "3a", 0, 0, 0.216], ["Zn", "3a", 0, 0, 0.4405], ["N", "3a", 0, 0, 0.6081]], "relaxed_in": "r²SCAN", "starting_structure": "a calculated one from the Alexandria database"}, "ground_state": {"method": "r²SCAN", "program": "dft", "energy_above_hull_meV_per_atom": 126, "magnetic_order": "antiferromagnetic"}, "notes_on_the_results": {"notes": ["In the calculated order, spins are opposed in 2/3 of the Cr1–Cr1 pairs at 2.80 Å and in 2/3 of the Cr2–Cr2 pairs at 2.80 Å. An element's sites are numbered as they come in the structure. The real crystal's pattern can be another.", "It isn't an altermagnet, since a translation takes one spin's atoms to the other's, which makes the two spins' bands the same at every k-point. None of the orders that were searched is one.", "The remaining notes are on the crystal's structure and ground state.", "In its magnetic order, a distortion strains the crystal by up to 0.9% and shifts atoms by up to 0.06 Å, which is averaged out in the structure that is given."]}}